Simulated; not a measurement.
{"material": "amorphous SiO₂/largely crystalline HfO₂ with an oxide layer of 75% Mo and 25% Te", "family": "dipole layers between amorphous silica and largely crystalline hafnia", "design": {"dopant": "Te", "codopant": "Mo", "share": 75}, "added_cations_1e14_per_cm2": {"Mo": 5.44, "Te": 1.81}, "method": "Learned potentials made this structure. NEP89 quenched the two films, and PET-MAD relaxed them, and then, with every mass set to 25 u, melted the middle of the stack at 5000 K, held it at 3200 K for 4.5 ps, cooled it to 1400 K in 9 ps and then to 100 K, and relaxed it. r²SCAN at 500 eV (PAW, Γ point, dipole correction) then relaxed it for up to 12 steps, towards 0.12 eV/Å. Atoms tagged 0 stayed where the potentials put them, and those tagged 2 moved as one body. The undoped stacks' and crystalline oxides' values were calculated beforehand in the DFT code, with the same PAW files. A threshold shift is the vacuum step of a blank, which is the same stack with a layer of HfO₂, less this stack's.", "check_against_measurements": "This method missed its check: for six elements, differences between mean shifts were 0.32 V off, where 0.25 was allowed and predicting no change gives 0.44. That supports a large change's direction, and not its size. The other quantities are unchecked. No measured shift was compared for Mo. No measured shift was compared for Te.", "limits": "There is no silicon channel, gate metal or fixed charge, and the layer was put at the interface by hand. The potentials have no explicit long-range electrostatics. PET-MAD's energies favour large dipoles more than r²SCAN's do, so it probably exaggerates differences between layers. The slab's free faces can set its gap. The melt's height is fixed by an assumed volume for each oxide, which the added thickness mostly repeats.", "note": "This is one small glass. Its step scatters from glass to glass by 0.6 to 1.2 V, depending on the layer, so only the mean of many is a prediction. A state's shares are as the DFT code divides it among the atoms, and another division would give other shares.", "zero_of_the_shifts": "The blank only adds HfO₂ to HfO₂, which should shift nothing, yet its vacuum step lies 0.26 ± 0.05 V from that of the stack with no layer, for an unknown cause. So the zero of these shifts is unsure by about that much, and those from the blank were mostly more negative than the measured ones.", "threshold_shift_of_all_cells_V": {"mean": -0.479, "standard_error": 0.072, "cells": 123, "mean_from_the_stack_with_no_layer": -0.195}, "r2SCAN": {"vacuum_step_hafnia_less_silica_eV": -0.362, "slab_gap_eV": 1.231, "highest_filled_state_shares": {"Si": 0.0, "O": 0.96, "Hf": 0.04, "Mo": 0.0, "Te": 0.0}, "lowest_empty_state_shares": {"Si": 0.01, "O": 0.38, "Hf": 0.0, "Mo": 0.58, "Te": 0.02}, "threshold_shift_V": -1.659, "largest_force_left_eV_per_angstrom": 0.119, "dopants": {"Mo": {"effective_coordination_number": 4.07, "oxygen_bond_angstrom": 1.794, "share_of_its_oxygens_on_Si": 0.12, "share_of_its_oxygens_on_Hf": 0.42}, "Te": {"effective_coordination_number": 2.77, "oxygen_bond_angstrom": 1.867, "share_of_its_oxygens_on_Si": 0.0, "share_of_its_oxygens_on_Hf": 0.5}}, "Si_O_Si_bridges": 46, "oxygens_on_one_Si": 4, "O_O_bonds": 0}, "structure_from_the_learned_potentials": {"cell_angstrom": [10.5, 10.5, 31.0], "elements": "Si O O Si O O Si O O O O O O O O O O O Si Si O Si O O O O Si Si O O Si O O Si Si O Si O Si Si O O O O Si Si O O O O O O O Si Si O O O Si Si Si O O Si O O O Si O O O Si O Hf Hf O Hf O O O Hf O O Hf O O O O O O Hf Hf Hf O O O O Hf O Hf Hf O O Hf Hf O O Hf O Hf Hf O Hf O Hf O Hf O O O O O Hf O O Hf O O O Hf O O O O O O O O O O O Hf O Hf O O O O O O O O Mo O O Mo O Mo O O O Te O O O O O O Mo Mo O Te O Mo", "tags": "110110010111001001101111011001000100010100000111100100100011011010001010111222122112212221121211222211121221122221121111221122121121211221221112111111111111111111111111111111", "positions_angstrom": [[3.955, 9.852, 11.628], [3.442, 6.857, 9.817], [6.627, 9.704, 5.563], [9.254, 1.879, 11.834], [7.415, 6.506, 12.519], [6.718, 4.893, 7.757], [4.509, 2.993, 8.47], [5.892, 2.912, 9.318], [7.6, 8.615, 7.854], [2.925, 3.589, 18.194], [5.111, 5.904, 11.532], [6.8, 9.936, 10.045], [5.556, 5.339, 5.419], [1.045, 4.351, 6.08], [3.975, 9.81, 10.023], [8.348, 3.036, 8.42], [1.243, 9.675, 5.694], [7.34, 4.799, 10.368], [0.943, 5.959, 11.336], [0.204, 8.68, 6.47], [4.018, 8.274, 12.024], [6.817, 10.379, 11.602], [2.636, 0.074, 12.211], [0.601, 7.159, 10.287], [4.457, 6.346, 7.539], [7.81, 1.145, 11.743], [3.754, 6.802, 11.392], [7.862, 9.688, 6.64], [9.864, 2.401, 6.383], [1.033, 4.548, 10.548], [4.021, 10.445, 8.579], [7.293, 3.114, 5.972], [2.915, 6.08, 5.446], [0.745, 3.051, 10.017], [3.371, 5.82, 8.602], [4.822, 3.277, 6.89], [7.117, 3.914, 9.0], [10.455, 0.896, 12.319], [1.555, 5.878, 6.336], [6.678, 6.106, 11.098], [3.652, 4.265, 9.019], [3.831, 10.454, 5.459], [1.917, 5.953, 7.917], [3.85, 1.557, 8.669], [6.113, 4.17, 6.418], [1.279, 0.51, 11.424], [6.797, 7.315, 10.034], [10.342, 5.652, 12.536], [5.288, 0.176, 12.097], [1.891, 1.73, 6.312], [5.171, 9.845, 7.598], [1.699, 1.907, 10.664], [8.015, 0.734, 7.128], [0.844, 2.901, 6.816], [7.187, 7.847, 13.448], [9.223, 9.119, 5.962], [2.683, 10.059, 7.744], [0.941, 3.118, 8.43], [0.142, 8.621, 9.681], [7.564, 8.622, 9.462], [2.395, 0.167, 6.257], [2.402, 6.191, 12.061], [7.31, 9.13, 12.488], [8.362, 2.306, 6.949], [0.917, 9.872, 10.34], [4.749, 7.971, 5.54], [0.517, 7.113, 6.078], [4.431, 6.442, 5.925], [9.066, 8.682, 10.037], [0.293, 8.938, 8.077], [9.747, 2.574, 10.463], [5.069, 9.499, 5.999], [2.167, 7.664, 20.998], [6.515, 2.114, 21.453], [0.764, 9.167, 21.349], [3.86, 9.162, 23.761], [4.977, 7.414, 24.05], [6.342, 0.411, 25.522], [2.969, 1.004, 18.33], [3.858, 5.667, 23.762], [4.975, 0.412, 24.047], [5.405, 5.534, 19.853], [7.935, 0.842, 14.741], [7.64, 9.156, 25.151], [3.86, 2.165, 23.76], [10.431, 9.689, 15.305], [9.11, 5.66, 23.762], [6.386, 2.157, 23.564], [8.785, 0.406, 25.573], [5.275, 3.837, 21.869], [8.505, 9.766, 15.919], [2.392, 9.161, 25.155], [1.122, 5.862, 21.514], [3.536, 3.914, 25.574], [0.336, 1.155, 17.549], [7.811, 3.667, 21.36], [8.784, 3.905, 25.572], [4.974, 3.915, 24.048], [8.789, 7.408, 25.579], [7.637, 2.156, 25.148], [4.011, 4.026, 19.942], [3.166, 5.886, 18.762], [8.254, 0.45, 17.58], [2.389, 2.163, 25.15], [3.982, 7.1, 20.36], [1.093, 3.913, 25.524], [9.111, 9.156, 23.761], [3.925, 0.548, 20.118], [3.612, 5.989, 14.956], [10.229, 7.408, 24.053], [10.225, 3.908, 24.048], [1.14, 9.151, 23.57], [7.64, 5.657, 25.151], [10.368, 0.477, 21.952], [6.822, 1.827, 18.229], [3.541, 7.415, 25.581], [1.153, 2.029, 21.472], [0.565, 5.333, 19.549], [5.407, 2.447, 19.645], [5.098, 0.628, 21.769], [6.388, 9.154, 23.566], [6.348, 7.408, 25.524], [9.522, 0.725, 19.179], [2.969, 2.438, 20.735], [6.343, 3.911, 25.522], [2.389, 5.663, 25.154], [0.61, 8.626, 12.731], [1.136, 2.156, 23.566], [10.363, 7.4, 21.968], [9.155, 4.262, 19.909], [6.387, 5.658, 23.566], [6.648, 8.012, 18.898], [1.137, 5.657, 23.568], [7.721, 1.077, 20.157], [0.172, 3.997, 21.841], [3.535, 0.414, 25.572], [9.109, 2.156, 23.758], [8.286, 5.938, 20.521], [1.098, 7.408, 25.529], [1.094, 0.413, 25.523], [2.221, 0.081, 21.052], [6.626, 5.518, 21.456], [5.242, 7.169, 21.872], [10.225, 0.407, 24.048], [6.215, 2.374, 16.381], [9.635, 5.842, 15.165], [1.314, 6.503, 16.918], [2.834, 8.626, 14.745], [2.416, 1.842, 15.758], [9.003, 5.446, 17.954], [10.297, 9.531, 19.678], [5.55, 0.175, 18.609], [5.574, 8.939, 18.002], [10.474, 2.371, 19.896], [4.354, 7.778, 16.986], [4.186, 7.541, 15.194], [6.428, 9.354, 16.478], [9.8, 4.462, 13.923], [2.985, 5.245, 21.189], [5.671, 7.78, 14.126], [8.9, 8.098, 17.145], [7.023, 2.484, 14.694], [8.969, 3.138, 12.832], [8.184, 3.139, 18.594], [0.725, 3.726, 14.317], [6.849, 6.211, 16.365], [0.842, 3.813, 17.14], [4.111, 8.924, 19.45], [1.611, 5.226, 18.0], [1.88, 2.048, 17.338], [8.216, 8.072, 14.649], [0.727, 8.189, 14.461], [8.383, 3.724, 15.194], [8.522, 6.433, 16.619]]}, "structure_after_r2SCAN": {"cell_angstrom": [10.5, 10.5, 31.0], "elements": "Si O O Si O O Si O O O O O O O O O O O Si Si O Si O O O O Si Si O O Si O O Si Si O Si O Si Si O O O O Si Si O O O O O O O Si Si O O O Si Si Si O O Si O O O Si O O O Si O Hf Hf O Hf O O O Hf O O Hf O O O O O O Hf Hf Hf O O O O Hf O Hf Hf O O Hf Hf O O Hf O Hf Hf O Hf O Hf O Hf O O O O O Hf O O Hf O O O Hf O O O O O O O O O O O Hf O Hf O O O O O O O O Mo O O Mo O Mo O O O Te O O O O O O Mo Mo O Te O Mo", "tags": "110110010111001001101111011001000100010100000111100100100011011010001010111222122112212221121211222211121221122221121111221122121121211221221112111111111111111111111111111111", "positions_angstrom": [[4.057, 9.834, 11.628], [3.511, 6.832, 9.834], [6.627, 9.704, 5.563], [9.356, 1.873, 11.87], [7.599, 6.555, 12.484], [6.718, 4.893, 7.757], [4.509, 2.993, 8.47], [5.888, 2.923, 9.322], [7.6, 8.615, 7.854], [3.85, 3.438, 18.369], [5.231, 5.905, 11.575], [6.935, 9.98, 10.05], [5.556, 5.339, 5.419], [1.045, 4.351, 6.08], [4.045, 9.801, 10.018], [8.348, 3.036, 8.42], [1.243, 9.675, 5.694], [7.391, 4.814, 10.351], [1.07, 5.943, 11.366], [0.204, 8.68, 6.47], [4.133, 8.257, 12.028], [6.938, 10.398, 11.617], [2.739, 0.079, 12.185], [0.691, 7.139, 10.319], [4.457, 6.346, 7.539], [7.882, 1.203, 11.796], [3.869, 6.78, 11.405], [7.862, 9.688, 6.64], [9.864, 2.401, 6.383], [1.12, 4.539, 10.554], [4.021, 10.445, 8.579], [7.293, 3.114, 5.972], [2.915, 6.08, 5.446], [0.799, 3.049, 10.023], [3.371, 5.82, 8.602], [4.822, 3.277, 6.89], [7.117, 3.914, 9.0], [10.541, 0.847, 12.301], [1.555, 5.878, 6.336], [6.786, 6.133, 11.117], [3.652, 4.265, 9.019], [3.831, 10.454, 5.459], [1.917, 5.953, 7.917], [3.85, 1.557, 8.669], [6.113, 4.17, 6.418], [1.369, 0.484, 11.408], [6.82, 7.345, 10.045], [10.509, 5.596, 12.598], [5.399, 0.134, 12.1], [1.891, 1.73, 6.312], [5.171, 9.845, 7.598], [1.752, 1.884, 10.635], [8.015, 0.734, 7.128], [0.844, 2.901, 6.816], [7.543, 7.897, 13.449], [9.223, 9.119, 5.962], [2.683, 10.059, 7.744], [0.941, 3.118, 8.43], [0.202, 8.582, 9.686], [7.618, 8.625, 9.465], [2.395, 0.167, 6.257], [2.542, 6.124, 12.074], [7.525, 9.178, 12.477], [8.362, 2.306, 6.949], [0.981, 9.826, 10.352], [4.749, 7.971, 5.54], [0.517, 7.113, 6.078], [4.431, 6.442, 5.925], [9.126, 8.604, 10.029], [0.293, 8.938, 8.077], [9.804, 2.586, 10.49], [5.069, 9.499, 5.999], [3.108, 7.492, 21.222], [7.458, 1.946, 21.669], [1.689, 8.992, 21.549], [4.827, 8.993, 23.966], [5.945, 7.244, 24.255], [7.31, 0.242, 25.727], [3.975, 0.864, 18.485], [4.826, 5.498, 23.966], [5.942, 0.243, 24.252], [6.333, 5.346, 20.052], [8.439, 0.798, 14.842], [8.608, 8.987, 25.356], [4.827, 1.995, 23.964], [10.976, 9.658, 15.299], [10.078, 5.49, 23.967], [7.354, 1.987, 23.769], [9.752, 0.237, 25.778], [6.226, 3.66, 22.071], [9.058, 9.684, 15.965], [3.36, 8.992, 25.36], [2.061, 5.69, 21.719], [4.503, 3.745, 25.779], [1.316, 0.916, 17.725], [8.757, 3.491, 21.551], [9.752, 3.736, 25.776], [5.942, 3.746, 24.252], [9.757, 7.239, 25.784], [8.605, 1.987, 25.353], [4.937, 3.855, 20.129], [4.063, 5.742, 18.931], [9.121, 0.31, 17.683], [3.357, 1.994, 25.355], [4.909, 6.914, 20.566], [2.061, 3.744, 25.728], [10.079, 8.987, 23.966], [4.836, 0.425, 20.345], [4.228, 5.911, 15.08], [11.196, 7.239, 24.258], [11.192, 3.739, 24.253], [2.108, 8.982, 23.775], [8.608, 5.488, 25.356], [11.311, 0.298, 22.168], [7.73, 1.673, 18.458], [4.509, 7.246, 25.786], [2.052, 1.851, 21.67], [1.49, 5.146, 19.741], [6.324, 2.275, 19.869], [6.041, 0.462, 21.965], [7.356, 8.985, 23.771], [7.315, 7.239, 25.729], [10.448, 0.523, 19.296], [3.879, 2.271, 20.921], [7.311, 3.742, 25.727], [3.357, 5.494, 25.358], [1.019, 8.462, 12.802], [2.104, 1.987, 23.771], [11.308, 7.222, 22.164], [10.076, 4.084, 20.101], [7.355, 5.489, 23.77], [7.381, 7.736, 18.92], [2.105, 5.488, 23.773], [8.669, 0.934, 20.313], [1.116, 3.813, 22.03], [4.503, 0.245, 25.777], [10.077, 1.986, 23.963], [9.223, 5.765, 20.731], [2.066, 7.238, 25.734], [2.062, 0.244, 25.728], [3.141, -0.082, 21.243], [7.562, 5.349, 21.663], [6.187, 7.006, 22.053], [11.193, 0.238, 24.253], [6.899, 2.223, 16.689], [10.19, 5.669, 15.296], [2.194, 6.253, 17.047], [3.224, 8.543, 14.848], [3.353, 1.683, 15.924], [9.85, 5.369, 18.188], [11.212, 9.356, 19.868], [6.532, -0.041, 18.937], [6.31, 8.808, 18.188], [11.376, 2.159, 20.074], [4.981, 7.785, 17.05], [4.636, 7.518, 15.314], [7.08, 9.298, 16.628], [10.167, 4.353, 13.983], [3.936, 5.093, 21.371], [6.07, 7.868, 14.231], [9.625, 7.985, 17.094], [7.461, 2.384, 14.93], [9.179, 3.112, 12.918], [9.082, 3.009, 18.748], [1.102, 3.553, 14.189], [7.567, 6.007, 16.647], [1.741, 3.579, 17.369], [4.915, 8.742, 19.584], [2.528, 5.033, 18.183], [2.823, 1.864, 17.51], [8.668, 8.1, 14.557], [1.191, 8.099, 14.541], [8.852, 3.62, 15.318], [9.235, 6.258, 16.846]]}, "run_times": ["melt and quench of 2 cells with the learned potential PET-MAD, 64 runs (174 atoms): 2,649 to 7,517 s each on 4 vCPUs (AMD EPYC, Intel Xeon).", "r²SCAN relaxation, 128 runs (174 atoms): 119 to 996 s each on 16 vCPUs (AMD EPYC, Intel Xeon).", "HSE06 single point, 4 runs (174 atoms): 611 to 1,104 s each on 16 vCPUs (AMD EPYC, Intel Xeon)."]}